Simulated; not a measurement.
{"formula": "Na2Pt(OH)6", "space_group": "P-3", "property": "band gap", "method": {"name": "HSE06, without phonons or spin–orbit coupling, but for the values that name the coupling", "program": "dft", "known_error": "We have no test on such crystals, and in our tests on nine compounds of Pd, Pt or Ir without moments, none an oxide, fluoride or chloride, HSE06 missed the measured gap by 0.3 eV on average, either way."}, "notes": ["If this gap lies between the filled and the empty d levels of Pt, excitations within that shell can absorb light far below it.", "HSE06's band edges were sought on its k-mesh, at points where the ground state's bands lie at or near their edges, and where its own levels pointed to a narrower gap. So a place that symmetry doesn't fix is usually taken from those bands, and is only rough.", "The change that spin–orbit coupling makes to the gap is from HSE06 made self-consistent with it.", "Coordinates of k are in the reciprocal axes of the conventional cell."], "structure": {"cell": {"a": 5.758, "c": 4.545}, "sites": [["Na", "2d", "1/3", "2/3", -0.056], ["Pt", "1a", 0, 0, 0], ["O", "6g", 0.0216, 0.3025, 0.247], ["H", "6g", 0.1479, 0.3325, 0.4057]], "relaxed_in": "r²SCAN+rVV10", "starting_structure": "a measured one, of the deuterated compound, from the Crystallography Open Database"}, "values": {"band_gap_eV": 4.48, "gap_type": "indirect, but nearly direct", "valence_top_at": "near k = (0.32, 0.33, 0.48)", "conduction_bottom_at": "L", "least_direct_gap_eV": 4.51, "least_direct_gap_at": "L", "band_gap_with_spin_orbit_eV": 4.48, "least_direct_gap_with_spin_orbit_eV": 4.51}, "ground_state": {"method": "r²SCAN+rVV10", "program": "dft", "energy_above_hull_meV_per_atom": 0, "band_gap_eV": 3.03, "band_gap_with_spin_orbit_eV": 3.01, "magnetic_order": "none"}, "notes_on_the_results": {"notes": ["The remaining notes are on the crystal's structure and ground state.", "Its volume ends 7% smaller than in the measured structure from which it began. The calculation leaves out thermal and zero-point expansion."]}, "run_times": {"this_property": ["HSE06 single point with band energies, 2 runs (15 atoms, bands at 2 k-points): 12 s (36 k-points) and 16 s (4×4×4 k-mesh) on 16 vCPUs (AMD EPYC).", "HSE06+SOC single point with band energies (15 atoms, 36 k-points, bands at 2 k-points): 53 s on 16 vCPUs (AMD EPYC).", "Together these used 22 vCPU-minutes."]}}